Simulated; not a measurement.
{"formula": "Ba7SbSe5", "space_group": "Cmcm", "property": "band gap", "method": {"name": "HSE06, without phonons or spin–orbit coupling", "program": "dft", "known_error": "We have no test on such magnets, and in our tests on 44 magnetic insulators of 3d metals HSE06 missed the measured gap by 0.7 eV on average."}, "notes": ["The least direct gap is taken within one spin.", "HSE06's band edges were sought on its k-mesh, at points where the ground state's bands lie at or near their edges, and where its own levels pointed to a narrower gap. So a place that symmetry doesn't fix is usually taken from those bands, and is only rough.", "HSE06 with spin–orbit coupling isn't set up here for magnets.", "Spin–orbit coupling, which is left out, may change this gap.", "Coordinates of k are in the reciprocal axes of the conventional cell.", "The remaining notes are on the crystal's structure and ground state.", "r²SCAN+rVV10 can give a metal moments that are too large, or that the real one lacks, and can choose the wrong order."], "caution": "The crystal's structure or ground state is in some doubt; see the notes after the results.", "structure": {"cell": {"a": 4.737, "b": 15.345, "c": 27.574}, "sites": [["Ba", "4c", 0, 0.4626, 0.25], ["Ba", "8f", 0, 0.0906, 0.6093], ["Ba", "8f", 0, 0.1813, 0.178], ["Ba", "8f", 0, 0.3639, 0.5351], ["Sb", "4c", 0, 0.7962, 0.25], ["Se", "4a", 0, 0, 0], ["Se", "8f", 0, 0.2731, 0.0728], ["Se", "8f", 0, 0.4558, 0.6412]], "relaxed_in": "r²SCAN+rVV10", "starting_structure": "a calculated one from the Alexandria database"}, "values": {"band_gap_eV": 0.09, "gap_type": "between opposite spins", "valence_top_at": "near k = (0.15, 0.88, 0)", "conduction_bottom_at": "zone-boundary point k = (0, 1, 0)", "least_direct_gap_eV": 0.16, "least_direct_gap_at": "zone-boundary point k = (0, 1, 0)", "band_gap_with_spin_orbit_eV": null}, "ground_state": {"method": "r²SCAN+rVV10", "program": "dft", "energy_above_hull_meV_per_atom": 28, "band_gap_eV": 0.0, "band_gap_with_spin_orbit_eV": 0.0, "magnetic_order": "ferromagnetic", "kind_of_order_is_decided_in_this_method": false}, "notes_on_the_results": {"notes": ["The valence top is in the majority spin, and the conduction bottom in the other.", "At their nearest, the two edges' k-points lie 0.21 Å⁻¹ apart.", "The remaining notes are on the crystal's structure and ground state.", "The magnetic order is undecided, since a rougher run with opposed spins, which are slight within the atomic spheres, ended near or below parallel spins and wasn't followed up.", "The ground state's bands, in r²SCAN+rVV10, touch or overlap only slightly, and that functional can close a real gap."]}, "run_times": {"this_property": ["HSE06 single point with band energies, 3 runs (26 atoms, 12 k-points, spin-polarised): from 70 s to 1.8 min (both of those: bands at 5 k-points) on 32 vCPUs (AMD EPYC), summing to 4.7 min."]}}